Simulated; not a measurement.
{"formula": "Hf", "space_group": "P6_3/mmc", "property": "electron–phonon coupling and superconductivity", "method": {"name": "Harmonic phonons and their coupling to the electrons by linear response in r²SCAN, without spin–orbit coupling, and then the isotropic Eliashberg equations, with an assumed μ* of 0.13, the conventional value (arXiv:cond-mat/9604124), which we take at the phonons' root mean square energy", "program": "dft", "known_error": "In our tests on 39 superconductors it gave 0.3 to 5.5 times the measured transition temperature, and typically 1.3 times, on 20 its λ was typically 1.5 times the value inferred from experiment, and a few metals that hardly superconduct, or don't, got transitions of up to 12 K."}, "notes": ["The mesh of phonons stands for a supercell 13 Å wide. The electrons' smearing of 0.4 eV, with which the phonons were calculated, can hide a weak charge-density wave.", "A transition temperature of zero means that none was found down to 0.1 K.", "Our own script gets the gap at 0 K, which is Δ and not 2Δ, from the isotropic transition by Mitrović's fit, the coherence length from that gap, and the penetration depth from λ and the plasma energy, as means over directions for a crystal without defects."], "caution": "Some of these results are doubtful; see the notes after them.", "structure": {"cell": {"a": 3.198, "c": 5.047}, "sites": [["Hf", "2c", "1/3", "2/3", 0.25]], "relaxed_in": "r²SCAN", "starting_structure": "a measured one from the Crystallography Open Database"}, "values": {"electron_phonon_coupling_lambda": 0.4, "three_lowest_branches_share_of_lambda_percent": 61, "most_strongly_coupled_share_of_the_zone_that_gives_half_of_lambda_percent": 29, "superconducting_temperature_K": 0.19, "superconducting_temperature_at_other_mu_star_K": {"0.10": 0.47, "0.16": 0}, "superconducting_temperature_anisotropic_K": 0.21, "superconducting_temperature_by_mcmillans_formula_K": 0.22, "superconducting_temperature_by_allen_and_dynes_formula_K": 0.22, "superconducting_gap_meV": 0.029, "london_penetration_depth_nm": 54, "coherence_length_nm": 2600, "sommerfeld_coefficient_with_phonon_enhancement_mJ_per_K2_per_mol_of_formula_units": 2.0, "states_of_both_spins_at_fermi_level_per_eV_per_atom": 0.6, "plasma_energy_eV": 4.3, "root_mean_square_fermi_speed_1e6_m_per_s": 0.51, "coupling_weighted_logarithmic_mean_phonon_energy_meV": 11, "coupling_weighted_root_mean_square_phonon_energy_meV": 12, "lambda_times_mean_square_phonon_energy_meV2": 60, "phonon_energy_below_which_half_of_lambda_lies_meV": 11, "highest_phonon_energy_meV": 20}, "measured": ["The measured resistivity is 33.1 μΩ cm, at 293 K (quoted by Wikipedia).", "The measured superconducting critical temperature is 0.128 K (quoted by Novoselov et al., arXiv:1802.07531, 2018).", "The measured Sommerfeld coefficient is 2.15 mJ/K² per mole of formula units (quoted by Krnel et al., Materials, 2022).", "A measured resistivity includes scattering by defects, and in a magnet by spins.", "A measured coefficient includes the enhancement of the electrons' mass by phonons and by spin fluctuations.", "Measured: Sommerfeld coefficient 2.21 mJ/(K²·mol of atoms) (α, A3).", "Measured: Sommerfeld coefficient 2.16 mJ/(K²·mol of atoms) (hex).", "Measured: electron–phonon coupling constant 0.34 (empirical, from tunnelling, Tc and specific heat).", "Measured: electron–phonon coupling constant 0.34 (by McMillan's formula, from Tc and Debye temperature, mu* = 0.13).", "Measured: superconducting temperature 0.13 K (crystalline element).", "Measured: superconducting temperature 0.13 K (crystalline bulk element, uncharged)."], "ground_state": {"method": "r²SCAN", "program": "dft", "energy_above_hull_meV_per_atom": 0, "magnetic_order": "none"}, "notes_on_the_results": {"notes": ["The anisotropic transition temperature is from equations that let the gap vary over the Fermi surface, and follow the density of states away from the Fermi level. At a quarter of that temperature, the middle 90% of the states at the Fermi level have gaps of 0.025 to 0.038 meV, a spread of 40% of their mean. With a transition under 1 K, that spread is unsure, and isn't among the values.", "With an eighth of the points on the mesh for the Fermi surface, λ comes out 1% higher, and the transition within 0.1 K. The full mesh's density of states is within 3% of the converged one. The phonons' own mesh wasn't refined. The phonons were calculated directly at only some of the wavevectors that would double the primitive cell, so an instability there could be missed. They are only interpolated at q = (0, 0, 0.5) and q = (0.5, 0, 0.5) in the reciprocal axes of the cell that is given.", "The remaining notes are on the crystal's structure and ground state.", "Learned potentials relaxed some other structures of this formula and put them higher, and DFT didn't calculate them, so one may still be lower."]}, "run_times": {"this_property": ["r²SCAN single point (2 atoms, 245 k-points): 3 s on 4 vCPUs (AMD EPYC).", "r²SCAN relaxation, 2 runs (2 atoms, 4 steps): 20 s (2,560 k-points) and 41 s (5,733 k-points) on 4 vCPUs (AMD EPYC).", "r²SCAN DFPT electron–phonon coupling with its ground state, Boltzmann resistivity and Eliashberg equations (2 atoms, 1,296 k-points, 48-point q-mesh, 24,576-point fine k- and q-mesh): 12 min on 16 vCPUs (AMD EPYC).", "Together these used 3.2 vCPU-hours."]}}